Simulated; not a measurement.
{"formula": "SrBi3Fe3TiO12", "space_group": "R3", "property": "relaxed structure and formation energy", "method": {"name": "r²SCAN+U (U = 2.5 eV on Fe and 1.4 eV on Ti)", "program": "dft", "known_error": "On oxides and halides with a U in our tests, it missed measured formation enthalpies by 0.03 eV per atom and volumes by 1% on average. Its competing phases and elements may have used any of our builds. Put on one zero, their energies agreed within 0.13 meV per atom in nine of ten, but about one magnetic run in fifty ended in another state."}, "notes": ["A learned potential took the relaxation's first steps, and DFT finished it. No distortion of lower symmetry was looked for, except any that an order of spins or orbitals brings, so the crystal may be unstable against one.", "The values with spin–orbit coupling rest on a further run, with no atom moved and the spins started along c. All the others leave it out. In our tests on four compounds of Pb, formation energies lay 0.12 eV per atom below measured enthalpies on average without the coupling, and 0.03 below with it.", "The hull is built from a list of measured and predicted phases of these elements, in the same method. Most of those were relaxed by a learned potential and then loosely by DFT, which in a few left the potential's cell as it was.", "The energies of the metals with a U, and of O₂, F₂ and Cl₂, each have a shift that is fitted to measured formation enthalpies.", "A label such as Bi1 counts that element's sites, in the structure's order.", "Our list of phases has no other structure of this formula, so none was compared.", "The relaxed crystal is itself among the listed phases, one from the Materials Project.", "In our tests on oxides, the gap in r²SCAN with a U missed measured ones by 0.5 eV on average, and was about as often too wide as too narrow.", "r²SCAN+U can choose the wrong magnetic order, or give one to a crystal that really has none."], "structure": {"cell": {"a": 5.583, "c": 27.643}, "sites": [["Sr", "3a", 0, 0, -0.0003], ["Bi", "3a", 0, 0, 0.2378], ["Bi", "3a", 0, 0, 0.4873], ["Bi", "3a", 0, 0, 0.7373], ["Fe", "3a", 0, 0, 0.1281], ["Fe", "3a", 0, 0, 0.3762], ["Fe", "3a", 0, 0, 0.8796], ["Ti", "3a", 0, 0, 0.6237], ["O", "9b", 0, 0.5632, 0.2592], ["O", "9b", 0.1088, 0.3507, 0.8448], ["O", "9b", 0.1145, 0.7676, 0.0932], ["O", "9b", 0.1272, 0.3556, 0.3441]], "relaxed_in": "r²SCAN+U (U = 2.5 eV on Fe and 1.4 eV on Ti)", "before_relaxation": {"source": "a calculated one from the Materials Project", "space_group": "R3", "cell": {"a": 5.634, "c": 27.959}, "sites": [["Sr", "3a", 0, 0, 0], ["Bi", "3a", 0, 0, 0.2381], ["Bi", "3a", 0, 0, 0.4881], ["Bi", "3a", 0, 0, 0.7377], ["Fe", "3a", 0, 0, 0.1281], ["Fe", "3a", 0, 0, 0.3759], ["Fe", "3a", 0, 0, 0.8799], ["Ti", "3a", 0, 0, 0.6238], ["O", "9b", 0.0011, 0.5684, 0.2588], ["O", "9b", 0.0998, 0.3507, 0.8448], ["O", "9b", 0.1043, 0.7584, 0.093], ["O", "9b", 0.1235, 0.3538, 0.3432]]}}, "values": {"formation_energy_eV_per_atom": -2.001, "energy_above_hull_meV_per_atom": 17, "band_gap_eV": 2.63, "density_g_per_cm3": 7.49, "volume_Å3_per_atom": 12.44, "magnetic_order": "antiferromagnetic", "kind_of_order_is_decided_in_this_method": true, "net_moment_μB_per_formula_unit": 0.0, "formation_energy_with_spin_orbit_eV_per_atom": -1.93, "band_gap_with_spin_orbit_eV": 2.57, "dimensions_of_bonding": 3, "is_polar": true, "nearest_neighbours_Å": {"Ti–O": 1.86, "Fe–O": 1.95, "Bi–O": 2.25, "Sr–O": 2.53}, "neighbours": {"Sr": "12 O (6 at 2.53 to 2.62 and 6 at 3.09 to 3.10 Å) [distorted SrO₁₂ cuboctahedron]", "Bi1 and Bi2": "6 O at 2.28 to 2.51 Å", "Bi3": "6 O (3 at 2.25 and 3 at 2.54 Å)", "Fe1, Fe2 and Fe3": "6 O at 1.95 to 2.11 Å [FeO₆ octahedron, angles 81 to 101°]", "Ti": "6 O (3 at 1.86 and 3 at 2.13 Å) [TiO₆ octahedron, uneven bonds, angles 77 to 100°]", "O1": "1 Ti at 1.86 Å, 1 Fe at 2.09 Å (Ti–O–Fe 157°), 1 Bi at 2.51 Å and 1 Sr at 2.62 Å", "O2": "2 Fe at 1.98 and 2.09 Å and 2 Bi at 2.28 and 2.51 Å", "O3": "2 Fe at 1.96 and 2.11 Å, 2 Bi at 2.31 and 2.54 Å and 1 Sr at 3.10 Å", "O4": "1 Fe at 1.95 Å, 1 Ti at 2.13 Å, 1 Bi at 2.25 Å and 2 Sr at 2.53 and 3.09 Å"}, "shortest_distances_of_other_pairs_Å": {"Bi–Fe": 3.03, "Bi–Ti": 3.14, "Sr–Fe": 3.32, "Sr–Ti": 3.43, "Sr–Bi": 3.77, "Fe–Ti": 3.87, "Bi–Bi": 3.96, "Fe–Fe": 3.99}, "lowest_mixture_of_other_formulas": [{"formula": "Bi2O3", "space_group": "P2_1/c", "share_of_atoms": 0.375, "formation_energy_eV_per_atom": -1.373, "structure_is_from": "the Materials Project"}, {"formula": "Fe2O3", "space_group": "R-3c", "share_of_atoms": 0.375, "formation_energy_eV_per_atom": -1.703, "structure_is_from": "the Materials Project"}, {"formula": "SrTiO3", "space_group": "I4/mcm", "share_of_atoms": 0.25, "formation_energy_eV_per_atom": -3.459, "structure_is_from": "the Materials Project"}], "energy_above_that_mixture_meV_per_atom": 17}, "notes_on_the_results": {"notes": ["Through its 12 O, Sr shares faces with 3 Bi, 5 Fe and 3 Ti, and corners with 6 Sr and 6 Bi. Through its 6 O, Bi1 shares a face with 1 Fe, edges with 3 Fe, and corners with 3 Sr, 3 Bi (Bi–O–Bi 112°) and 3 Ti. Through its 6 O, Bi2 shares a face with 1 Fe, edges with 3 Fe, and corners with 3 Sr, 6 Bi (Bi–O–Bi 110 to 112°) and 3 Fe. Through its 6 O, Bi3 shares faces with 3 Sr and 1 Ti, edges with 3 Fe, and corners with 3 Bi (Bi–O–Bi 110°) and 3 Fe. Through its 6 O, Fe1 shares faces with 1 Sr and 1 Bi, edges with 3 Bi, and corners with 3 Bi and 6 Fe (Fe–O–Fe 156 to 158°). Through its 6 O, Fe2 shares faces with 3 Sr and 1 Bi, edges with 3 Bi, and corners with 3 Fe (Fe–O–Fe 158°) and 3 Ti. Through its 6 O, Fe3 shares a face with 1 Sr, edges with 3 Bi, and corners with 3 Bi, 3 Fe (Fe–O–Fe 156°) and 3 Ti. Through its 6 O, Ti shares faces with 3 Sr and 1 Bi, and corners with 3 Bi and 6 Fe.", "The formation energy is relative to fcc Sr (ferromagnetic in r²SCAN, unlike the real metal; the moments lower that metal by about 8 meV per Sr atom), rhombohedral Bi, Fe's fitted energy, Ti's fitted energy and O₂'s fitted energy.", "Occupations of the d shells' natural orbitals, out of 1 for each spin, with U = 2.5 eV on Fe and 1.4 eV on Ti: Fe1, majority 1.00 × 3, 0.99 × 2 and minority 0.27 × 2, 0.10 × 3; Fe2, majority 1.00 × 3, 0.99 × 2 and minority 0.26 × 2, 0.11 × 2, 0.10; Fe3, majority 1.00 × 3, 0.99 × 2 and minority 0.25 × 2, 0.10 × 2, 0.09; Ti, 0.29 × 2, 0.18 × 3 in both spins.", "Whether the band gap is direct is left open, since the calculated cell, of 40 atoms, is nearly 4 copies of a smaller one, whose bands it folds together."]}, "run_times": {"relaxation_and_ground_state": ["The learned potential PET-OMat, first guess at the structure, which DFT may not use (20 atoms): 11 s on 4 vCPUs (AMD EPYC).", "r²SCAN+U single point, 7 runs (20 atoms, 32 k-points): from 14 s (light settings) to 29 s (spin-polarised) on 4 vCPUs (AMD EPYC), summing to 2.1 min.", "r²SCAN+U single point, 15 runs (spin-polarised): from 11 s (40 atoms, 16 k-points, light settings) to 62 s (40 atoms, 98 k-points) on 16 vCPUs, summing to 6.8 min.", "r²SCAN+U relaxation, 3 runs (spin-polarised): from 19 s (20 atoms, 32 k-points, 7 steps) to 32 s (40 atoms, 16 k-points, 7 steps) on 16 vCPUs (AMD EPYC), summing to 73 s.", "r²SCAN+U single point with band energies, 4 runs (40 atoms, spin-polarised): from 29 s (16 k-points, bands at 11 k-points) to 1.7 min (98 k-points, bands at 19 k-points) on 16 vCPUs (AMD EPYC), summing to 5.1 min.", "r²SCAN+U+SOC single point with band energies (40 atoms, 16 k-points, bands at 11 k-points): 6.6 min on 16 vCPUs (AMD EPYC).", "Together these used 5.4 vCPU-hours."]}}